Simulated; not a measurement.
{"formula": "Sr2BiF8", "space_group": "Immm", "property": "Bader charges", "method": {"name": "r²SCAN, with Bader's analysis of the density", "program": "our DFT code", "known_error": "In our tests on over 100 crystals, our DFT code's and VASP's mean charges of an element differed by 0.01 e in the median, and by about 0.3 e at most, in perchlorates, where our DFT code's match a calculation with all the electrons."}, "notes": ["Sites are numbered by element in the order of the structure's list, and are given only where an element's atoms differ by 0.05 e or more.", "A Bader charge is not an oxidation state: in a salt it's usually smaller, and in an alloy it also counts how the atoms share the space.", "Our own script averages the atoms' charges, and gives any maximum of the density on a bond between two like atoms of a non-metal or metalloid to those atoms.", "Electrons between the atoms, as in an electride, count as an atom's unless the density has a maximum there.", "The values leave out spin–orbit coupling."], "caution": "The crystal's structure or ground state is in some doubt; see the notes after the results.", "values": {"mean_charges_e": {"Sr": 1.74, "Bi": 2.58, "F": -0.76}, "charges_of_unlike_sites_e": {"F1": -0.73, "F2": -0.84, "F3": -0.73}, "mean_basin_volumes_Å3": {"Sr": 16.2, "Bi": 13.8, "F": 13.4}}, "structure": {"cell": {"a": 4.022, "b": 5.24, "c": 14.535}, "sites": [["Sr", "4i", 0, 0, 0.3233], ["Bi", "2a", 0, 0, 0], ["F", "4h", 0, 0.2707, 0.5], ["F", "4j", 0.5, 0, 0.2221], ["F", "8l", 0, 0.2532, 0.117]], "relaxed_in": "r²SCAN", "starting_structure": "a calculated one from the Alexandria database"}, "ground_state": {"method": "r²SCAN", "program": "our DFT code", "energy_above_hull_meV_per_atom": 78, "magnetic_order": "none", "kind_of_order_is_decided_in_this_method": false}, "notes_on_the_results": {"notes": ["The remaining notes are on the crystal's structure and ground state.", "The magnetic order is undecided, since the lowest states are too close to rank with confidence.", "The ground state's Fermi level lies about 0.5 eV above a gap of about 0.9 eV, with 1 electron between them for every 11 atoms, and about 0.4 eV below a gap of about 5.6 eV, with 1 hole between them for every 11 atoms.", "By the formula's charges, its Bi has a partly filled s shell, so in the real crystal those ions may split into two valences and open a gap. In our tests BaBiO₃, SrBiO₃ and BiO₂ were metals with one Bi site, but had gaps in lower forms with two."]}, "run_times": {"this_property": ["Our DFT code, r²SCAN single point with Bader charges (11 atoms, 576 k-points): 24 s on 4 vCPUs (AMD EPYC)."]}}